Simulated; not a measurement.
{"formula": "LaBi3Fe4O12", "space_group": "Pm", "property": "band gap", "method": {"name": "HSE06, without phonons or spin–orbit coupling, but for the values that name the coupling", "program": "dft", "known_error": "In our tests on 44 magnetic insulators of 3d metals, HSE06 missed the measured gap, mostly an edge of absorption, by 0.7 eV on average, and was usually too wide."}, "notes": ["HSE06's band edges were sought on its k-mesh, at points where the ground state's bands lie at or near their edges, and where its own levels pointed to a narrower gap. So a place that symmetry doesn't fix is usually taken from those bands, and is only rough.", "Excitations within a partly filled d shell can absorb light far below this gap.", "That is with the moments along c, and is only an estimate, since a magnet's band edges may be other states in the two methods.", "Coordinates of k are in the reciprocal axes of the conventional cell.", "The remaining notes are on the crystal's structure and ground state.", "r²SCAN+U can choose the wrong magnetic order, or give one to a crystal that really has none."], "values": {"band_gap_eV": 3.1, "gap_type": "indirect", "valence_top_at": "near k = (0.15, 0.07, 0.45)", "conduction_bottom_at": "zone-boundary point k = (0.5, 0.5, 0)", "least_direct_gap_eV": 3.25, "least_direct_gap_at": "zone-boundary point k = (0.5, 0.5, 0)", "band_gap_with_spin_orbit_eV": 2.93, "sizes_of_the_largest_moments_within_atomic_spheres_μB": {"Fe": 3.99}}, "structure": {"cell": {"a": 5.462, "b": 7.84, "c": 5.645, "beta": 90.47}, "sites": [["La", "1a", 0.002, 0, 0.0025], ["Bi", "1a", 0.4848, 0, 0.5056], ["Bi", "1b", 0.497, 0.5, 0.4111], ["Bi", "1b", 0.9826, 0.5, 0.9114], ["Fe", "2c", 0.4894, 0.2508, 0.958], ["Fe", "2c", 0.9915, 0.2519, 0.4595], ["O", "1a", 0.5651, 0, 0.9354], ["O", "1a", 0.896, 0, 0.4377], ["O", "1b", 0.0846, 0.5, 0.482], ["O", "1b", 0.3946, 0.5, 0.993], ["O", "2c", 0.1894, 0.2124, 0.7561], ["O", "2c", 0.2898, 0.2017, 0.2574], ["O", "2c", 0.6885, 0.2947, 0.66], ["O", "2c", 0.7933, 0.2954, 0.1582]], "relaxed_in": "r²SCAN+U (U = 2.5 eV on Fe)", "starting_structure": "a calculated one from the Materials Project"}, "ground_state": {"method": "r²SCAN+U", "program": "dft", "energy_above_hull_meV_per_atom": 21, "band_gap_eV": 2.37, "band_gap_with_spin_orbit_eV": 2.2, "magnetic_order": "antiferromagnetic"}, "notes_on_the_results": {"notes": ["The gap with spin–orbit coupling is HSE06's, less the 0.17 eV that the coupling takes from the gap in r²SCAN+U on this structure."]}, "run_times": {"this_property": ["HSE06 single point with band energies (20 atoms, 36 k-points, bands at 10 k-points, spin-polarised): 97 s on 16 vCPUs (AMD EPYC)."]}}